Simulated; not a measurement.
{"material": "amorphous SiO₂/largely crystalline HfO₂ with an oxide layer of 75% Ge and 25% Sc", "family": "dipole layers between amorphous silica and largely crystalline hafnia", "design": {"dopant": "Ge", "codopant": "Sc", "share": 25}, "added_cations_1e14_per_cm2": {"Ge": 5.44, "Sc": 1.81}, "method": "Learned potentials made this structure. NEP89 quenched the two films, and PET-MAD relaxed them, and then, with every mass set to 25 u, melted the middle of the stack at 5000 K, held it at 3200 K for 4.5 ps, cooled it to 1400 K in 9 ps and then to 100 K, and relaxed it. r²SCAN at 500 eV (PAW, Γ point, dipole correction) then relaxed it for up to 12 steps, towards 0.12 eV/Å. Atoms tagged 0 stayed where the potentials put them, and those tagged 2 moved as one body. The undoped stacks' and crystalline oxides' values were calculated beforehand in the DFT code, with the same PAW files. A threshold shift is the vacuum step of a blank, which is the same stack with a layer of HfO₂, less this stack's.", "check_against_measurements": "This method missed its check: for six elements, differences between mean shifts were 0.32 V off, where 0.25 was allowed and predicting no change gives 0.44. That supports a large change's direction, and not its size. The other quantities are unchecked. No measured shift was compared for Ge. Measured with Sc alone, in other stacks: −0.05 V for a whole film of its oxide, with fixed charge taken out (Adachi et al., ECS Transactions 11(4), 157, 2007).", "limits": "There is no silicon channel, gate metal or fixed charge, and the layer was put at the interface by hand. The potentials have no explicit long-range electrostatics. PET-MAD's energies favour large dipoles more than r²SCAN's do, so it probably exaggerates differences between layers. The slab's free faces can set its gap. The melt's height is fixed by an assumed volume for each oxide, which the added thickness mostly repeats.", "note": "This is one small glass. Its step scatters from glass to glass by 0.6 to 1.2 V, depending on the layer, so only the mean of many is a prediction. A state's shares are as the DFT code divides it among the atoms, and another division would give other shares.", "zero_of_the_shifts": "The blank only adds HfO₂ to HfO₂, which should shift nothing, yet its vacuum step lies 0.26 ± 0.05 V from that of the stack with no layer, for an unknown cause. So the zero of these shifts is unsure by about that much, and those from the blank were mostly more negative than the measured ones. This layer's mean shift is negative from the blank and positive from the stack with no layer, so the calculation doesn't show which way it moves a threshold.", "threshold_shift_of_all_cells_V": {"mean": -0.176, "standard_error": 0.079, "cells": 125, "mean_from_the_stack_with_no_layer": 0.093}, "r2SCAN": {"vacuum_step_hafnia_less_silica_eV": -1.12, "slab_gap_eV": 4.082, "highest_filled_state_shares": {"Si": 0.0, "O": 0.96, "Hf": 0.04, "Ge": 0.0, "Sc": 0.0}, "lowest_empty_state_shares": {"Si": 0.03, "O": 0.53, "Hf": 0.21, "Ge": 0.18, "Sc": 0.05}, "threshold_shift_V": -0.253, "largest_force_left_eV_per_angstrom": 0.072, "dopants": {"Ge": {"effective_coordination_number": 4.23, "oxygen_bond_angstrom": 1.774, "share_of_its_oxygens_on_Si": 0.25, "share_of_its_oxygens_on_Hf": 0.58}, "Sc": {"effective_coordination_number": 4.15, "oxygen_bond_angstrom": 2.045, "share_of_its_oxygens_on_Si": 0.4, "share_of_its_oxygens_on_Hf": 0.5}}, "Si_O_Si_bridges": 39, "oxygens_on_one_Si": 18, "O_O_bonds": 0}, "structure_from_the_learned_potentials": {"cell_angstrom": [10.5, 10.5, 29.0], "elements": "Si Si Si O Si O Si O O O O Si Si Si Si O O Si O Si Si O O Si O Si O O Si O O Si O Si O Si Si O Si Si Si O O O O O O O O Si O O O O Si O O O O O O O O O O O O O O O O O O Hf Hf O O O O O O O O O Hf O O O O O O O O Hf O O O Hf O Hf O O Hf O Hf Hf Hf O O O Hf O O Hf Hf O O Hf O O Hf Hf O O O Hf Hf O O Hf Hf O Hf O O O O Hf Hf O O Hf O O O Ge O O O O Ge O O O O O Ge Ge O Ge Ge Sc O O O Sc O", "tags": "10111100011101110101110110100110100001000111000001010100100100000101011121111211211122212221211122121122112222222211222211212111121121211212122111111111111111111111111", "positions_angstrom": [[4.263, 0.814, 12.733], [4.583, 10.281, 6.226], [5.296, 8.555, 12.592], [0.092, 0.525, 11.756], [9.972, 5.424, 13.873], [8.654, 4.279, 10.107], [7.96, 3.932, 8.611], [3.571, 0.845, 5.468], [2.392, 4.998, 7.73], [0.885, 5.162, 14.628], [6.083, 6.795, 9.835], [8.509, 7.583, 15.207], [2.43, 1.911, 5.985], [2.294, 4.15, 11.737], [4.928, 2.719, 10.63], [2.77, 0.64, 9.814], [4.439, 0.126, 7.828], [1.812, 3.812, 14.662], [9.932, 1.533, 7.484], [9.914, 4.099, 11.136], [9.143, 1.154, 11.544], [7.169, 5.834, 12.367], [4.771, 2.489, 9.006], [2.856, 7.153, 11.439], [5.041, 7.4, 13.715], [3.667, 1.329, 8.63], [3.009, 6.709, 9.875], [2.744, 3.464, 5.556], [8.448, 7.494, 6.782], [9.684, 7.006, 14.223], [1.892, 3.366, 13.096], [3.612, 7.319, 6.513], [2.836, 0.124, 12.616], [7.721, 10.218, 6.044], [0.664, 5.128, 5.864], [2.115, 6.365, 8.561], [6.062, 6.389, 8.251], [9.274, 2.785, 11.928], [2.249, 4.91, 6.105], [8.604, 1.15, 8.338], [9.87, 1.815, 5.88], [3.583, 3.538, 11.035], [0.495, 8.921, 9.858], [8.956, 7.295, 10.57], [9.361, 3.34, 5.543], [0.924, 1.578, 5.415], [7.606, 2.42, 8.153], [9.434, 7.773, 8.06], [8.337, 8.736, 5.742], [10.141, 7.63, 9.473], [4.711, 6.505, 7.391], [6.27, 3.411, 11.128], [7.852, 10.403, 7.657], [8.008, 0.724, 12.616], [9.651, 4.77, 6.286], [9.295, 4.494, 7.859], [0.623, 6.348, 9.232], [6.132, 10.405, 5.699], [3.072, 6.178, 5.456], [8.835, 4.354, 14.317], [4.128, 8.732, 5.926], [7.008, 7.414, 7.476], [8.808, 6.131, 5.952], [6.715, 4.896, 8.241], [2.352, 7.602, 7.522], [9.985, 5.281, 12.254], [8.712, 0.802, 5.301], [4.168, 8.169, 11.514], [2.51, 1.845, 7.612], [8.804, 0.981, 9.946], [8.389, 9.2, 14.915], [0.983, 3.932, 10.734], [8.664, 1.586, 23.626], [3.551, 10.39, 19.608], [6.106, 8.514, 18.041], [0.724, 10.391, 14.621], [2.172, 1.308, 19.338], [8.634, 3.336, 21.671], [1.909, 6.479, 18.37], [10.1, 7.979, 19.042], [0.979, 8.572, 23.699], [4.905, 1.232, 11.31], [4.471, 3.443, 17.759], [7.221, 6.637, 15.123], [4.788, 5.074, 22.156], [8.667, 8.578, 23.635], [8.631, 10.325, 21.679], [2.26, 8.806, 19.307], [5.908, 3.327, 21.859], [3.418, 1.578, 23.638], [8.637, 6.836, 21.67], [4.628, 1.564, 20.046], [0.664, 6.83, 21.87], [4.945, 2.961, 15.456], [7.77, 9.666, 18.076], [3.235, 4.003, 15.334], [3.42, 8.569, 23.626], [7.378, 6.827, 23.252], [3.286, 9.113, 15.208], [10.044, 5.082, 22.157], [8.558, 1.063, 15.908], [9.131, 5.077, 16.936], [7.372, 3.331, 23.252], [3.385, 6.807, 21.678], [7.246, 0.472, 14.492], [0.52, 2.199, 18.554], [10.044, 8.577, 22.169], [3.378, 10.331, 21.681], [3.379, 3.318, 21.672], [3.418, 5.065, 23.632], [10.044, 1.579, 22.164], [0.977, 1.58, 23.694], [0.974, 5.08, 23.69], [7.375, 10.329, 23.26], [8.387, 3.386, 16.131], [4.382, 5.035, 19.914], [0.656, 3.329, 21.873], [2.129, 10.325, 23.269], [6.228, 8.575, 23.683], [0.657, 10.327, 21.886], [5.818, 4.943, 18.244], [1.637, 10.081, 11.054], [6.223, 5.078, 23.681], [4.5, 9.974, 17.897], [8.664, 5.086, 23.623], [3.498, 6.925, 19.484], [9.051, 6.314, 18.439], [6.546, 4.02, 16.53], [7.045, 3.92, 19.4], [2.127, 6.821, 23.262], [9.248, 9.838, 16.828], [4.782, 8.561, 19.975], [4.787, 1.579, 22.162], [8.936, 7.703, 16.745], [6.225, 1.584, 23.685], [1.68, 3.728, 18.712], [9.614, 4.9, 19.881], [4.796, 8.573, 22.159], [3.423, 3.145, 19.437], [5.903, 10.328, 21.875], [0.416, 0.674, 17.215], [2.128, 3.325, 23.26], [5.91, 6.824, 21.861], [4.754, 6.767, 17.952], [0.91, 2.678, 15.48], [1.435, 0.991, 15.74], [7.134, 6.68, 18.559], [7.063, 2.499, 14.476], [9.074, 2.778, 17.996], [2.662, 5.7, 12.169], [6.161, 6.105, 13.868], [3.124, 1.084, 16.172], [5.6, 0.933, 15.745], [1.76, 8.154, 12.146], [5.318, 10.065, 13.264], [6.786, 8.444, 11.954], [4.422, 10.117, 16.111], [8.656, 3.375, 19.758], [5.834, 8.904, 16.139], [7.321, 7.044, 11.042], [1.124, 8.029, 18.187], [1.604, 8.673, 14.517], [5.64, 4.485, 13.983], [0.818, 8.655, 16.587], [4.402, 2.037, 13.732], [7.272, 3.597, 12.797], [9.788, 1.918, 20.093]]}, "structure_after_r2SCAN": {"cell_angstrom": [10.5, 10.5, 29.0], "elements": "Si Si Si O Si O Si O O O O Si Si Si Si O O Si O Si Si O O Si O Si O O Si O O Si O Si O Si Si O Si Si Si O O O O O O O O Si O O O O Si O O O O O O O O O O O O O O O O O O Hf Hf O O O O O O O O O Hf O O O O O O O O Hf O O O Hf O Hf O O Hf O Hf Hf Hf O O O Hf O O Hf Hf O O Hf O O Hf Hf O O O Hf Hf O O Hf Hf O Hf O O O O Hf Hf O O Hf O O O Ge O O O O Ge O O O O O Ge Ge O Ge Ge Sc O O O Sc O", "tags": "10111100011101110101110110100110100001000111000001010100100100000101011121111211211122212221211122121122112222222211222211212111121121211212122111111111111111111111111", "positions_angstrom": [[4.338, 0.734, 12.661], [4.583, 10.281, 6.226], [5.316, 8.455, 12.572], [0.169, 0.484, 11.697], [10.066, 5.315, 13.792], [8.696, 4.242, 10.096], [7.96, 3.932, 8.611], [3.571, 0.845, 5.468], [2.392, 4.998, 7.73], [0.948, 5.049, 14.598], [6.089, 6.778, 9.835], [8.606, 7.479, 15.093], [2.43, 1.911, 5.985], [2.331, 4.047, 11.712], [4.99, 2.646, 10.62], [2.785, 0.633, 9.807], [4.439, 0.126, 7.828], [1.873, 3.702, 14.627], [9.932, 1.533, 7.484], [9.985, 4.011, 11.075], [9.2, 1.071, 11.511], [7.247, 5.739, 12.29], [4.771, 2.489, 9.006], [2.874, 7.07, 11.439], [5.068, 7.251, 13.643], [3.667, 1.329, 8.63], [3.017, 6.673, 9.867], [2.744, 3.464, 5.556], [8.448, 7.494, 6.782], [9.776, 6.888, 14.127], [1.901, 3.253, 13.059], [3.612, 7.319, 6.513], [2.91, 0.048, 12.559], [7.721, 10.218, 6.044], [0.664, 5.128, 5.864], [2.115, 6.365, 8.561], [6.062, 6.389, 8.251], [9.338, 2.703, 11.875], [2.249, 4.91, 6.105], [8.604, 1.15, 8.338], [9.87, 1.815, 5.88], [3.664, 3.454, 11.087], [0.56, 8.859, 9.84], [8.995, 7.27, 10.568], [9.361, 3.34, 5.543], [0.924, 1.578, 5.415], [7.606, 2.42, 8.153], [9.434, 7.773, 8.06], [8.337, 8.736, 5.742], [10.161, 7.6, 9.459], [4.711, 6.505, 7.391], [6.356, 3.324, 11.055], [7.852, 10.403, 7.657], [8.087, 0.578, 12.558], [9.651, 4.77, 6.286], [9.295, 4.494, 7.859], [0.623, 6.308, 9.215], [6.132, 10.405, 5.699], [3.072, 6.178, 5.456], [8.92, 4.247, 14.194], [4.128, 8.732, 5.926], [7.008, 7.414, 7.476], [8.808, 6.131, 5.952], [6.715, 4.896, 8.241], [2.352, 7.602, 7.522], [10.107, 5.2, 12.177], [8.712, 0.802, 5.301], [4.172, 8.109, 11.5], [2.51, 1.845, 7.612], [8.831, 0.928, 9.922], [8.555, 9.086, 14.793], [1.052, 3.811, 10.669], [8.869, 1.37, 23.368], [3.688, 10.214, 19.373], [6.248, 8.362, 17.796], [0.819, 10.25, 14.436], [2.343, 1.152, 19.099], [8.839, 3.121, 21.414], [2.065, 6.296, 18.135], [10.266, 7.816, 18.888], [1.185, 8.356, 23.442], [4.996, 1.132, 11.238], [4.664, 3.26, 17.545], [7.303, 6.553, 15.01], [4.994, 4.858, 21.898], [8.873, 8.363, 23.378], [8.836, 10.11, 21.422], [2.42, 8.609, 19.084], [6.114, 3.112, 21.602], [3.624, 1.363, 23.38], [8.842, 6.62, 21.412], [4.824, 1.341, 19.788], [0.869, 6.615, 21.612], [5.039, 2.883, 15.364], [7.868, 9.528, 17.976], [3.306, 3.907, 15.259], [3.625, 8.354, 23.368], [7.583, 6.612, 22.994], [3.394, 8.963, 15.056], [10.249, 4.867, 21.899], [8.64, 0.904, 15.826], [9.225, 4.946, 16.802], [7.578, 3.116, 22.994], [3.59, 6.592, 21.42], [7.309, 0.301, 14.444], [0.727, 2.09, 18.283], [10.249, 8.362, 21.911], [3.584, 10.115, 21.423], [3.585, 3.103, 21.414], [3.623, 4.85, 23.374], [10.25, 1.364, 21.906], [1.183, 1.364, 23.436], [1.18, 4.864, 23.432], [7.581, 10.114, 23.002], [8.509, 3.23, 15.966], [4.58, 4.854, 19.671], [0.862, 3.114, 21.616], [2.334, 10.11, 23.012], [6.434, 8.36, 23.426], [0.863, 10.111, 21.628], [6.016, 4.804, 18.063], [1.696, 10.027, 11.026], [6.428, 4.863, 23.423], [4.601, 9.737, 17.663], [8.87, 4.871, 23.365], [3.672, 6.74, 19.221], [9.171, 6.163, 18.314], [6.699, 3.911, 16.357], [7.27, 3.782, 19.181], [2.333, 6.606, 23.005], [9.355, 9.698, 16.737], [4.962, 8.364, 19.713], [4.993, 1.364, 21.904], [8.988, 7.578, 16.645], [6.431, 1.369, 23.427], [1.918, 3.593, 18.487], [9.837, 4.702, 19.663], [5.001, 8.358, 21.901], [3.619, 2.947, 19.214], [6.109, 10.113, 21.618], [0.555, 0.459, 17.064], [2.333, 3.11, 23.003], [6.115, 6.608, 21.603], [4.911, 6.596, 17.672], [0.99, 2.545, 15.462], [1.524, 0.822, 15.569], [7.254, 6.53, 18.433], [7.195, 2.349, 14.361], [9.26, 2.622, 17.784], [2.677, 5.606, 12.137], [6.236, 5.996, 13.776], [3.2, 0.94, 16.012], [5.673, 0.884, 15.653], [1.784, 8.061, 12.158], [5.36, 9.974, 13.219], [6.813, 8.354, 11.956], [4.522, 10.016, 15.904], [8.871, 3.182, 19.526], [6.056, 8.924, 15.87], [7.362, 6.988, 11.011], [1.266, 7.837, 17.986], [1.686, 8.511, 14.391], [5.74, 4.372, 13.9], [0.904, 8.445, 16.395], [4.482, 1.969, 13.634], [7.359, 3.488, 12.729], [10.031, 1.729, 19.835]]}, "run_times": ["melt and quench of 2 cells with the learned potential PET-MAD, 64 runs (167 atoms): 2,068 to 11,118 s each on 4 vCPUs (AMD EPYC, Intel Xeon).", "r²SCAN relaxation, 128 runs (167 atoms): 99 to 1,210 s each on 16 vCPUs (AMD EPYC, Intel Xeon).", "HSE06 single point, 4 runs (167 atoms): 429 to 736 s each on 16 vCPUs (AMD EPYC)."]}